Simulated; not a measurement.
{"formula": "MnRhPdPt", "space_group": "Pmmm", "property": "altermagnetism and spin splitting", "method": {"name": "r²SCAN", "program": "dft", "known_error": "Its classing of a given order agreed with a second analysis for all 137 antiferromagnets in our tests, so it is as sure as the calculated order and structure."}, "notes": ["The values leave out spin–orbit coupling.", "The remaining notes are on the crystal's structure and ground state.", "r²SCAN can give a metal moments that are too large, or that the real one lacks, and can choose the wrong order."], "structure": {"cell": {"a": 3.865, "b": 3.834, "c": 3.909}, "sites": [["Mn", "1a", 0, 0, 0], ["Rh", "1f", 0.5, 0.5, 0], ["Pd", "1d", 0.5, 0, 0.5], ["Pt", "1g", 0, 0.5, 0.5]], "relaxed_in": "r²SCAN", "starting_structure": "a calculated one from the Open Quantum Materials Database"}, "values": {"is_altermagnet": false, "largest_spin_moment_within_a_sphere_μB": 4.03}, "ground_state": {"method": "r²SCAN", "program": "dft", "energy_above_hull_meV_per_atom": 56, "magnetic_order": "antiferromagnetic"}, "notes_on_the_results": {"notes": ["In the calculated order, spins are opposed in all of the Mn–Mn pairs at 3.83 Å and in all at 3.87 Å. The real crystal's pattern can be another.", "It isn't an altermagnet, since a translation takes one spin's atoms to the other's, which makes the two spins' bands the same at every k-point. None of the orders that were searched is one."]}}